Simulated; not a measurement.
{"formula": "Y5CSe4", "space_group": "I4/mmm", "property": "relaxed structure and formation energy", "method": {"name": "r²SCAN", "program": "dft", "known_error": "On compounds other than oxides and halides in our tests, it missed measured formation enthalpies by 0.06 eV per atom and volumes by 1.6% on average. Its competing phases and elements may have used any of our builds. Put on one zero, their energies agreed within 0.13 meV per atom in nine of ten, but about one magnetic run in fifty ended in another state."}, "notes": ["A learned potential took the relaxation's first steps, and DFT finished it. No distortion of lower symmetry was looked for, except any that an order of spins or orbitals brings, so the crystal may be unstable against one.", "The hull is built from a list of measured and predicted phases of these elements, in the same method. Most of those were relaxed by a learned potential and then loosely by DFT, which in a few left the potential's cell as it was.", "In our tests the cohesive energies of 22 transition metals missed by 0.4 eV per atom on average, and a compound carries its elements' errors in proportion.", "The states at the Fermi level are averaged over about 0.1 eV.", "A label such as Y1 counts that element's sites, in the structure's order.", "The formation energy is relative to hcp Y (ferromagnetic in r²SCAN, unlike the real metal; the moments lower that metal by about 40 meV per Y atom), graphite and trigonal Se."], "values": {"formation_energy_eV_per_atom": -1.726, "energy_above_hull_meV_per_atom": 83, "cohesive_energy_eV_per_atom": 5.56, "band_gap_eV": 0.0, "states_at_fermi_level_per_eV_per_atom": 0.34, "unenhanced_sommerfeld_coefficient_mJ_per_K2_per_mol_of_atoms": 0.81, "density_g_per_cm3": 5.66, "volume_Å3_per_atom": 22.68, "magnetic_order": "none", "dimensions_of_bonding": 3, "is_polar": false, "nearest_neighbours_Å": {"Y–C": 2.35, "Y–Se": 2.84}, "neighbours": {"Y1": "4 C at 2.81 Å, 2 Se at 2.88 Å and 8 Y at 3.67 Å [YC₄Se₂ octahedron]", "Y2": "6 Se (4 at 2.84, 1 at 2.91 and 1 at 3.01 Å) [YSe₆ octahedron, angles 83 to 97°]", "Y3": "1 C at 2.35 Å, 5 Se (4 at 2.86 and 1 at 3.17 Å) and 4 Y at 3.67 Å [YCSe₅ octahedron, uneven bonds, angles 79 to 101°]", "C": "6 Y (2 at 2.35 and 4 at 2.81 Å, the nearest two 180° apart)", "Se1": "6 Y (4 at 2.86, 1 at 2.88 and 1 at 3.01 Å)", "Se2": "6 Y (4 at 2.84, 1 at 2.91 and 1 at 3.17 Å)"}, "lowest_mixture_of_other_formulas": [{"formula": "Y6CSe5", "space_group": "C2/m", "share_of_atoms": 0.8, "formation_energy_eV_per_atom": -1.849, "structure_is_by_analogy": true}, {"formula": "Y3CSe2", "space_group": "Fddd", "share_of_atoms": 0.2, "formation_energy_eV_per_atom": -1.649, "structure_is_by_analogy": true}], "energy_above_that_mixture_meV_per_atom": 83}, "structure": {"cell": {"a": 3.979, "c": 28.646}, "sites": [["Y", "2a", 0, 0, 0], ["Y", "4e", 0, 0, 0.2056], ["Y", "4e", 0, 0, 0.4178], ["C", "2b", 0, 0, 0.5], ["Se", "4e", 0, 0, 0.1004], ["Se", "4e", 0, 0, 0.3071]], "relaxed_in": "r²SCAN", "before_relaxation": {"source": "a calculated one from the Alexandria database", "space_group": "I4/mmm", "cell": {"a": 3.987, "c": 28.847}, "sites": [["Y", "2a", 0, 0, 0], ["Y", "4e", 0, 0, 0.2066], ["Y", "4e", 0, 0, 0.4182], ["C", "2b", 0, 0, 0.5], ["Se", "4e", 0, 0, 0.1007], ["Se", "4e", 0, 0, 0.3079]]}}, "notes_on_the_results": {"notes": ["Through its 4 C and 2 Se, Y1 shares edges with 12 Y, and corners with 6 Y (Y–C/Se–Y 180°). Through its 6 Se, Y2 shares edges with 12 Y, and corners with 6 Y (Y–Se–Y 165 to 180°). Through its 1 C and 5 Se, Y3 shares edges with 12 Y, and corners with 6 Y (Y–C/Se–Y 159 to 180°).", "Another structure of this formula, one from OQMD in space group I4/m, lies 54 meV per atom below the crystal. That structure has a formation energy of −1.780 eV per atom and 22.6 Å³ per atom, and is listed with 10 atoms in its primitive cell. On its own mesh of k-points, that structure's gap is zero in r²SCAN.", "No lower state came from starting with parallel spins."]}, "run_times": {"relaxation_and_ground_state": ["The learned potential PET-MAD, first guess at the structure, which DFT may not use (10 atoms): 18 s on 4 vCPUs (AMD EPYC).", "r²SCAN single point, 5 runs (10 atoms): from 6 s (243 k-points, light settings) to 11 s (243 k-points, spin-polarised, light settings) on 4 vCPUs (AMD EPYC), summing to 41 s.", "r²SCAN relaxation (10 atoms, 200 k-points, 5 steps): 6 s on 16 vCPUs (Intel Xeon).", "r²SCAN single point with band energies (10 atoms, 200 k-points, bands at 119 k-points): 14 s on 16 vCPUs (Intel Xeon).", "Together these used 9.3 vCPU-minutes."]}}